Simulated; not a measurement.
{"formula": "SrSn", "space_group": "Cmcm", "property": "surface energy and work function", "of": {"face": "(1 1 0)", "termination": "Sr, with Sn at 1.34 Å beneath it as cut"}, "method": {"name": "r²SCAN on a slab", "program": "dft", "known_error": "In our r²SCAN tests, work functions were 0.2 eV too low on average and up to 0.7 (37 faces of 16 crystals), and five elements' mean surface energies within 21% of measurement; compounds' are untested."}, "notes": ["The surface stress is rough: in our test on one face of a metal, it went from 0.8 to 1.9 N/m with the mesh and the thickness.", "The cut breaks 20.2 Sr–Sn (3.48 to 3.63 Å) and 6.7 Sr–Sr (3.97 Å) bonds per nm², for the two new faces together.", "The slab is bare and stoichiometric. A learned potential (PET-OMat) chose its cut and starting positions, from which r²SCAN relaxed it. A reconstruction may have been missed, and no other thickness was tried.", "The values leave out spin–orbit coupling."], "values": {"surface_energy_J_per_m2": 0.78, "work_function_eV": 1.93, "tensile_surface_stress_averaged_over_directions_N_per_m": 0.4, "outer_atoms_move_out_from_slab_middle_A": {"Sr": -0.24}}, "structure": {"cell": {"a": 5.095, "b": 12.083, "c": 4.533}, "sites": [["Sr", "4c", 0, 0.135, 0.25], ["Sn", "4c", 0, 0.4212, 0.25]], "relaxed_in": "r²SCAN", "starting_structure": "a measured one from the Crystallography Open Database", "slab": {"atoms": 12, "thickness_A": 14.1, "surface_cell": {"a": 4.53, "b": 6.56, "gamma": 90.0}}}, "ground_state": {"method": "r²SCAN", "program": "dft", "energy_above_hull_meV_per_atom": 0, "magnetic_order": "none"}, "run_times": {"this_property": ["The learned potential PET-OMat, first guess at the structure, which DFT may not use (4 atoms): 16 s on 4 vCPUs (AMD EPYC).", "The learned potential PET-OMat, screening and relaxations of candidate slabs, 3 runs (at most 112 atoms): from 21 s (1 face) to 76 s (13 faces) on 16 vCPUs, summing to 2.0 min.", "r²SCAN relaxation in a fixed cell, 4 runs (cell with vacuum): from 17 s (12 atoms, 48 k-points, 5 steps) to 65 s (24 atoms, 24 k-points, 4 steps) on 16 vCPUs (AMD EPYC), summing to 2.0 min.", "r²SCAN single point, 5 runs: from 11 s (12 atoms, 108 k-points, cell with vacuum) to 85 s (24 atoms, 54 k-points, cell with vacuum) on 16 vCPUs (AMD EPYC), summing to 2.4 min.", "r²SCAN single point, 3 runs (4 atoms): from 19 s (1,815 k-points) to 30 s (1,512 k-points) on 4 vCPUs (AMD EPYC), summing to 69 s.", "Together these used 1.8 vCPU-hours.", "These runs were for 4 cuts of its faces together."]}}